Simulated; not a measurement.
{"formula": "TlCuPS3", "space_group": "P2_1/c", "property": "Bader charges", "method": {"name": "r²SCAN, with Bader's analysis of the density", "program": "our DFT code", "known_error": "In our tests on over 100 crystals, our DFT code's and VASP's mean charges of an element differed by 0.01 e in the median, and by about 0.3 e at most, in perchlorates, where our DFT code's match a calculation with all the electrons."}, "notes": ["A Bader charge is not an oxidation state: in a salt it's usually smaller, and in an alloy it also counts how the atoms share the space.", "Our own script averages the atoms' charges, and gives any maximum of the density on a bond between two like atoms of a non-metal or metalloid to those atoms.", "The values leave out spin–orbit coupling.", "The remaining notes are on the crystal's structure and ground state.", "r²SCAN puts Cu's and Ag's filled d levels too high, so such a compound's gap is typically 0.6 to 1.1 eV too narrow, and can close.", "With spin–orbit coupling a gap in r²SCAN is usually too narrow, so it needn't be nearer the real one than the gap without."], "values": {"mean_charges_e": {"Tl": 0.66, "Cu": 0.47, "P": 1.18, "S": -0.77}, "mean_basin_volumes_Å3": {"Tl": 31.2, "Cu": 15.1, "P": 11.1, "S": 26.7}}, "structure": {"cell": {"a": 7.498, "b": 8.754, "c": 11.095, "beta": 130.9}, "sites": [["Tl", "4e", 0.1913, 0.0235, 0.2592], ["Cu", "4e", 0.4163, 0.1663, 0.7392], ["P", "4e", 0.4253, 0.606, 0.4259], ["S", "4e", 0.1887, 0.5299, 0.199], ["S", "4e", 0.282, 0.7244, 0.5038], ["S", "4e", 0.29, 0.222, 0.018]], "relaxed_in": "r²SCAN", "starting_structure": "a calculated one from the Materials Project"}, "ground_state": {"method": "r²SCAN", "program": "our DFT code", "energy_above_hull_meV_per_atom": 0, "magnetic_order": "none"}, "run_times": {"this_property": ["Our DFT code, r²SCAN single point with Bader charges (24 atoms, 72 k-points): 19 s on 16 vCPUs (AMD EPYC)."]}}